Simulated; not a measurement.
{"formula": "Zn2Si2AsP3", "space_group": "C2", "property": "point defect", "of": {"defect": "Li on Zn's site"}, "method": {"name": "r²SCAN supercell at one k-point, searched from several starting structures in PBEsol, corrected for its size, and set against HSE06's band edges", "program": "VASP 6.6.1, with our DFT code for the band edges and the permittivity, and pydefect 0.10.1 for the correction", "known_error": "Twenty-four acceptors' levels were 0.26 eV from measured ones on average, and mostly too deep; formation energies were 0.5 eV off for Schottky and Frenkel pairs, nearly all in halides, and a like calculation of neutral oxygen vacancies was 0.8 eV off."}, "notes": ["Charges from +1 to −1 were calculated, in a supercell of 48 atoms whose images lie 10.1 Å apart. There, at one k-point, VASP relaxed six defect structures with PBEsol, and then, with r²SCAN, the best at each charge that the defect held. A relaxation stops, often at its first step in the second functional, once it is predicted to gain under 4 meV more in the first or 8 meV in the second, and that gain is counted. One that runs out of steps may have up to 50 meV left. The size correction (after Kumagai and Oba) uses a static permittivity of 11.5 to 11.6 by axis.", "Only the nearest neighbours are listed, so longer bonds may be left out.", "The remaining notes are on the crystal's structure and ground state.", "The gap in r²SCAN is typically 20 to 30% too narrow, by our tests."], "structure": {"cell": {"a": 11.867, "b": 5.424, "c": 5.443, "beta": 116.99}, "sites": [["Zn", "4c", 0.1287, 0, 0.8704], ["Si", "4c", 0.1269, 0.5136, 0.3824], ["As", "2a", 0, 0.2698, 0], ["P", "2b", 0, 0.7427, 0.5], ["P", "4c", 0.2499, 0.7595, 0.268]], "relaxed_in": "r²SCAN", "starting_structure": "a calculated one from the Materials Project"}, "values": {"host_band_gap_eV": 1.9, "stable_charges": [0, -1], "transition_levels": [{"charges": "0/-1", "above_valence_band_eV": 0.04, "below_conduction_band_eV": 1.86, "kind": "shallow acceptor"}], "formation_energy_with_fermi_level_at_valence_band_top_eV": {"0": 1.37, "-1": 1.4}, "formation_energy_with_fermi_level_in_mid_gap_eV": 0.45, "growth_for_these_energies": {"favours_the_defect": "most", "chemical_potentials_from_elements_at_0_K_eV": {"Li": -1.17, "Zn": -0.75}, "in_equilibrium_with": ["solid ZnSiP₂ from the Materials Project", "solid SiAs (structure by analogy)", "solid Li₃Si₃As₇ (structure by analogy)", "solid Li₂SiAs₂ from our own calculations"]}}, "ground_state": {"method": "r²SCAN", "program": "our DFT code", "energy_above_hull_meV_per_atom": 4, "magnetic_order": "none"}, "notes_on_the_results": {"notes": ["Aligned by the mean electrostatic potential, HSE06's valence-band top lies 0.30 eV below r²SCAN's, and its conduction-band bottom 0.10 eV above r²SCAN's, whose gap is 1.50 eV with the supercell's settings. Unless it is said below, a deep level stays put while those edges move, so its depth changes by that edge's shift.", "The level (0/−1) is shallow: no deeper state of its hole was found by a search that began in PBEsol, and a hydrogen-like model with a calculated band mass of 0.35 free-electron masses binds it by roughly 0.036 eV.", "At a charge of −1, it has 3 P at 2.38 Å and 1 As at 2.43 Å, where Zn had 3 P at 2.37 Å and 1 As at 2.44 Å.", "These energies put the crystal 4 meV per atom above its competing phases, which is within the functional's error, so the chemical potentials are those at which those phases coexist.", "With the Fermi level less than 0.50 eV below the conduction-band bottom its energy is below zero, so it would form until it had pushed the Fermi level back."]}, "run_times": {"this_property": ["Our DFT code, r²SCAN single point (8 atoms, 60 k-points): 5 s on 4 vCPUs (Intel Xeon).", "Our DFT code, HSE06 single point with band energies (8 atoms, 5×5×5 k-mesh, bands at 3 k-points): 59 s on 16 vCPUs (Intel Xeon).", "Our DFT code, r²SCAN single point with band energies (8 atoms, 128 k-points, bands at 4 k-points): 8 s on 4 vCPUs (Intel Xeon).", "Our DFT code, r²SCAN DFPT Γ-point phonons, permittivity and Born charges with their ground state (8 atoms, 128 k-points, 320-point k-mesh for the field's response in a reduced basis): 3.0 min on 16 vCPUs (Intel Xeon).", "pydefect, finite-size charge corrections, 5 runs: 2 s each on 4 vCPUs (AMD EPYC), summing to 10 s.", "Its runs, timed or not, include those on the perfect crystal, and any on an element, but not those behind its hull of competing phases."]}}